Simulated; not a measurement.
{"formula": "Fe6O7F5", "space_group": "C2", "property": "Bader charges", "method": {"name": "r²SCAN+U (U = 2.5 eV on Fe), with Bader's analysis of the density", "program": "our DFT code", "known_error": "In our tests on over 100 crystals, our DFT code's and VASP's mean charges of an element differed by 0.01 e in the median, and by about 0.3 e at most, in perchlorates, where our DFT code's match a calculation with all the electrons."}, "notes": ["Sites are numbered by element in the order of the structure's list, and are given only where an element's atoms differ by 0.05 e or more.", "A Bader charge is not an oxidation state: in a salt it's usually smaller, and in an alloy it also counts how the atoms share the space.", "Our own script averages the atoms' charges, and gives any maximum of the density on a bond between two like atoms of a non-metal or metalloid to those atoms.", "The remaining notes are on the crystal's structure and ground state.", "In our tests on oxides, the gap in r²SCAN with a U missed measured ones by 0.5 eV on average, and was about as often too wide as too narrow.", "r²SCAN+U can choose the wrong magnetic order, or give one to a crystal that really has none."], "caution": "The crystal's structure or ground state is in some doubt; see the notes after the results.", "values": {"mean_charges_e": {"Fe": 1.99, "O": -1.15, "F": -0.78}, "charges_of_unlike_sites_e": {"O1": -1.19, "O2": -1.12, "O3": -1.12, "O4": -1.19}, "mean_basin_volumes_Å3": {"Fe": 7.6, "O": 12.9, "F": 12.1}}, "structure": {"cell": {"a": 6.88, "b": 6.4, "c": 8.923, "beta": 90.33}, "sites": [["Fe", "2a", 0, 0, 0], ["Fe", "2b", 0, 0.5313, 0.5], ["Fe", "4c", 0.0104, 0.0344, 0.3277], ["Fe", "4c", 0.0409, 0.5386, 0.8255], ["O", "2a", 0, 0.7108, 0], ["O", "4c", 0.0046, 0.3393, 0.6565], ["O", "4c", 0.0057, 0.7272, 0.6548], ["O", "4c", 0.1863, 0.0287, 0.1659], ["F", "2a", 0, 0.3225, 0], ["F", "4c", 0.1932, 0.0335, 0.5026], ["F", "4c", 0.1986, 0.0266, 0.832]], "relaxed_in": "r²SCAN+U (U = 2.5 eV on Fe)", "starting_structure": "a calculated one from the Materials Project"}, "ground_state": {"method": "r²SCAN+U", "program": "our DFT code", "energy_above_hull_meV_per_atom": 51, "magnetic_order": "ferrimagnetic"}, "notes_on_the_results": {"notes": ["The remaining notes are on the crystal's structure and ground state.", "In rougher runs, whose k-points may differ, another magnetic order lies only 0.9 meV per Fe above the one that is given, and has a gap in r²SCAN+U that is about 0.5 eV wider."]}, "run_times": {"this_property": ["Our DFT code, r²SCAN+U single point with Bader charges (18 atoms, 196 k-points, spin-polarised): 97 s on 16 vCPUs (Intel Xeon)."]}}